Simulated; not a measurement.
{"conductor": "HfN (rock salt)", "space_group": "Fm-3m (225)", "shape": "a free-standing (100) film", "atoms_in_the_bare_cut's_repeat": "HfN", "nominal_thickness_nm_at_r²SCAN's_lattice": 0.23, "series": ["The (100) films of HfN (rock salt)"], "about": "The ballistic conductance counts the channels that are open along the current, with the atoms at rest. It's the most that this perfect periodic structure could pass, with ideal contacts, and isn't a resistivity: a real line conducts far less once it's longer than a mean free path, and roughness can scatter its surface's states most.", "method": "Plane-wave PAW DFT in VASP, in r²SCAN, PBEsol, RPBE and PBEsol+SOC, at 450 eV, with the datasets N and Hf_pv, about 15 Å of vacuum and no dipole correction. The structure is r²SCAN's, and in PBEsol and RPBE it's scaled evenly to that method's own bulk volume, without being relaxed again. PBEsol+SOC adds spin–orbit coupling to PBEsol's converged potential, without further self-consistency. The self-consistent run, which gives the work function, has a Gaussian smearing of 0.06 eV, and k-points that span 60 Å or more. In its fixed potential we took the bands and their slopes at 243 k-points in r²SCAN, on a mesh that is 2 times as fine near the Fermi level. Our own script then continued each level linearly across its cell of that mesh, found the chemical potential at 300 K, and averaged the number of open channels over the electrons' energies. The bulk's values are calculated likewise, along the same direction. The nominal thickness is that of a layer that holds the conductor's atoms at the bulk's mean volume for an atom. The excess energy is at 0 K, over as much of the bulk crystal as its atoms make. 1 fΩ m² is 10⁻¹⁵ Ω m², and one quantum is 77.5 µS.", "structure_found_by": "It's a flat cut through the crystal. It keeps r²SCAN's bulk lattice along its plane, in the shortest repeat. PBEsol relaxed all its atoms, both as cut and from a shaken start with no symmetry. The shaken one ended no lower, to within 3 meV, so r²SCAN then relaxed the other. Longer repeats and other packings weren't searched, so it needn't be the lowest form, and a real film might reconstruct or break up. r²SCAN's relaxation has 0.1 eV of smearing, and k-points that span 40 Å or more. With those it also tried a start with parallel moments. The cell is 0.079 eV lower with moments, so it was relaxed again with them. r²SCAN's final run at that structure had a largest moment of 0.00 μB and a conductance along [011] of 1.24 per fΩ m². It started from the relaxation's moments on the atoms, which needn't restart the relaxation's state. Another start ended 77 meV lower, with a largest moment of 0.46 μB and a conductance along [011] of 0.619 per fΩ m². We then relaxed it once more, from that other start, with the final run's settings, and with each stage taking the last one's density. It then lay 77 meV below the first of those two states. The results are all at this last structure, where the other methods start from its moments, and take a start from larger ones only if it ends over 3 meV lower. Another magnetic order may be lower still.", "tests": "Our sums gave free electrons' exact conductance within 1% in one, two and three dimensions, but they can miscount at a node or a small gap, usually upwards, unless the mesh there is very fine. Several metals' bulk conductances are within about 1% of those that a second code, our DFT code, gave by another method, and CoSi's and CuAl2's within 3%. A finer mesh moved most tested bulks' by at most about 1%. In seven films, of Cu, Ru, Mo, NiAl, MoP, CoSi and NbAs, a cutoff of 600 eV, 5 Å more vacuum, denser k-points or a finer mesh for the bands moved r²SCAN's conductance by at most 1.1%, its excess energy by 0.4% and its work function by 0.03 eV (0.7%). ", "lab_check": "The conductance hasn't been checked against measurements. The work functions missed our check, on 24 clean faces of ten elements, in films of 1.5 nm or more, against Derry, Kern and Worth's recommended values (as arXiv:1902.07811 quotes them). On average r²SCAN's were 0.28 eV (5.9%) off, PBEsol's 0.20 eV (4.2%) and RPBE's 0.41 eV (8.7%), mostly too low, where our mark was 5%. Their changes between faces were 38 to 43% off, against a mark of 35%, though about 89% had the right sign.", "doubts": ["Some of these results are doubtful; see the notes after them."], "results": {"r²SCAN": {"ballistic_conductance_along": {"[011]": {"in_quanta_of_2e2_over_h_per_nm_of_width": 1.8, "per_area_of_the_cross_section_per_fOhm_m2": 0.619, "the_bulk's_per_fOhm_m2": 1.15, "over_the_bulk's": 0.536, "quanta_with_the_chemical_potential_shifted_by_eV": {"-0.2": 1.89, "-0.1": 1.83, "+0.1": 1.98, "+0.2": 2.34}, "percent_in_the_up_spin": 71, "conductivity_over_the_bulk's_if_all_states_had_one_lifetime": 0.344}, "[001]": {"in_quanta_of_2e2_over_h_per_nm_of_width": 1.59, "per_area_of_the_cross_section_per_fOhm_m2": 0.548, "the_bulk's_per_fOhm_m2": 1.07, "over_the_bulk's": 0.512, "quanta_with_the_chemical_potential_shifted_by_eV": {"-0.2": 1.62, "-0.1": 1.6, "+0.1": 1.8, "+0.2": 2.22}, "percent_in_the_up_spin": 71, "conductivity_over_the_bulk's_if_all_states_had_one_lifetime": 0.344}}, "density_of_states_at_the_chemical_potential_per_eV_and_atom_of_the_conductor": 0.287, "the_bulk's_density_of_states": 0.293, "work_function_eV": 3.79, "excess_energy_eV_per_atom": 1.205, "excess_energy_per_nominal_surface_J_m2": 1.9, "moments_in_the_atoms'_spheres_muB": {"least": -0.03, "most": 0.46, "sum": 0.43}}, "PBEsol": {"lengths_scaled_by": 0.9955, "ballistic_conductance_along": {"[011]": {"in_quanta_of_2e2_over_h_per_nm_of_width": 4.27, "per_area_of_the_cross_section_per_fOhm_m2": 1.47, "the_bulk's_per_fOhm_m2": 1.17, "over_the_bulk's": 1.26, "quanta_with_the_chemical_potential_shifted_by_eV": {"-0.2": 3.02, "-0.1": 3.62, "+0.1": 4.76, "+0.2": 5.21}, "conductivity_over_the_bulk's_if_all_states_had_one_lifetime": 0.672}, "[001]": {"in_quanta_of_2e2_over_h_per_nm_of_width": 4.14, "per_area_of_the_cross_section_per_fOhm_m2": 1.43, "the_bulk's_per_fOhm_m2": 1.08, "over_the_bulk's": 1.33, "quanta_with_the_chemical_potential_shifted_by_eV": {"-0.2": 2.85, "-0.1": 3.47, "+0.1": 4.63, "+0.2": 5.05}, "conductivity_over_the_bulk's_if_all_states_had_one_lifetime": 0.672}}, "density_of_states_at_the_chemical_potential_per_eV_and_atom_of_the_conductor": 0.789, "the_bulk's_density_of_states": 0.297, "work_function_eV": 4.03, "excess_energy_eV_per_atom": 1.307, "excess_energy_per_nominal_surface_J_m2": 2.08, "moments_in_the_atoms'_spheres_muB": "none"}, "RPBE": {"lengths_scaled_by": 1.0108, "ballistic_conductance_along": {"[011]": {"in_quanta_of_2e2_over_h_per_nm_of_width": 3.43, "per_area_of_the_cross_section_per_fOhm_m2": 1.17, "the_bulk's_per_fOhm_m2": 1.13, "over_the_bulk's": 1.03, "quanta_with_the_chemical_potential_shifted_by_eV": {"-0.2": 2.77, "-0.1": 3.22, "+0.1": 3.53, "+0.2": 3.66}, "percent_in_the_up_spin": 66, "conductivity_over_the_bulk's_if_all_states_had_one_lifetime": 0.501}, "[001]": {"in_quanta_of_2e2_over_h_per_nm_of_width": 3.08, "per_area_of_the_cross_section_per_fOhm_m2": 1.05, "the_bulk's_per_fOhm_m2": 1.04, "over_the_bulk's": 1.0, "quanta_with_the_chemical_potential_shifted_by_eV": {"-0.2": 2.55, "-0.1": 2.9, "+0.1": 3.23, "+0.2": 3.44}, "percent_in_the_up_spin": 64, "conductivity_over_the_bulk's_if_all_states_had_one_lifetime": 0.501}}, "density_of_states_at_the_chemical_potential_per_eV_and_atom_of_the_conductor": 0.767, "the_bulk's_density_of_states": 0.315, "work_function_eV": 3.76, "excess_energy_eV_per_atom": 1.033, "excess_energy_per_nominal_surface_J_m2": 1.6, "moments_in_the_atoms'_spheres_muB": {"least": -0.03, "most": 0.32, "sum": 0.29}}, "PBEsol+SOC": {"lengths_scaled_by": 0.9955, "ballistic_conductance_along": {"[011]": {"in_quanta_of_2e2_over_h_per_nm_of_width": 4.2, "per_area_of_the_cross_section_per_fOhm_m2": 1.45, "the_bulk's_per_fOhm_m2": 1.15, "over_the_bulk's": 1.27, "quanta_with_the_chemical_potential_shifted_by_eV": {"-0.2": 3.14, "-0.1": 3.61, "+0.1": 4.74, "+0.2": 5.19}, "conductivity_over_the_bulk's_if_all_states_had_one_lifetime": 0.668}, "[001]": {"in_quanta_of_2e2_over_h_per_nm_of_width": 4.1, "per_area_of_the_cross_section_per_fOhm_m2": 1.42, "the_bulk's_per_fOhm_m2": 1.05, "over_the_bulk's": 1.35, "quanta_with_the_chemical_potential_shifted_by_eV": {"-0.2": 2.98, "-0.1": 3.48, "+0.1": 4.63, "+0.2": 5.07}, "conductivity_over_the_bulk's_if_all_states_had_one_lifetime": 0.668}}, "density_of_states_at_the_chemical_potential_per_eV_and_atom_of_the_conductor": 0.791, "the_bulk's_density_of_states": 0.295}}, "agreement_on_the_conductance_per_area": {"[011]": {"range_across_methods_as_percent_of_their_mean": 73, "it_is": "above the bulk's in some methods, and below it in others"}, "[001]": {"range_across_methods_as_percent_of_their_mean": 79, "it_is": "above the bulk's in some methods, and below it in others"}}, "inside_the_film": {"about": "In r²SCAN. The shares of the conductance along [011] weigh each state by its projections on the atoms' spheres, which favour d orbitals.", "layers": 1, "percent_of_the_conductance_by_layer_from_the_top": [["HfN", 100.0]]}, "structure_in_r²SCAN": {"repeat_A": [[3.1866, 0.0, 0.0], [0.0, 3.1866, 0.0]], "currents'_directions": {"[011]": [1.0, 0.0, 0.0], "[001]": [0.707, 0.707, 0.0]}, "atoms_A": [["N", 1.593, 1.593, 7.5], ["Hf", 0.0, 0.0, 7.5]], "their_moments_muB": [-0.03, 0.46]}, "notes_on_the_results": {"doubts": ["It has moments in r²SCAN, unlike the bulk in these runs. r²SCAN tends to overestimate a metal's moments, so they may be too large or spurious.", "The methods differ by over half on the largest moment, which is part of their spread.", "In r²SCAN two starts ended in different states of the spins, and this is the lowest that we found."]}, "run_times": ["r²SCAN relaxation of a bulk crystal, in VASP, 2 runs (2 atoms): 39 to 47 s each on 16 vCPUs (AMD EPYC, Intel Xeon).", "r²SCAN bands of a bulk crystal, in VASP (2 atoms): 215 s on 16 vCPUs (AMD EPYC).", "PBEsol relaxation of a bulk crystal, in VASP, 2 runs (2 atoms): 14 to 15 s each on 16 vCPUs (AMD EPYC, Intel Xeon).", "PBEsol bands of a bulk crystal, in VASP (2 atoms): 119 s on 16 vCPUs (AMD EPYC).", "RPBE relaxation of a bulk crystal, in VASP, 2 runs (2 atoms): 7 to 13 s each on 16 vCPUs (AMD EPYC).", "RPBE bands of a bulk crystal, in VASP (2 atoms): 96 s on 16 vCPUs (Intel Xeon).", "PBEsol bands with spin–orbit coupling of a bulk crystal, in VASP (2 atoms): 427 s on 16 vCPUs (Intel Xeon).", "PBEsol relaxation of a film, in VASP, 2 runs (2 atoms): 9 to 43 s each on 16 vCPUs (AMD EPYC).", "r²SCAN relaxation of a film, in VASP, 2 runs (2 atoms): 28 to 84 s each on 16 vCPUs (AMD EPYC, Intel Xeon).", "r²SCAN single point of a film, in VASP, 2 runs (2 atoms): 115 to 127 s each on 16 vCPUs (AMD EPYC).", "r²SCAN bands of a film, in VASP, 2 runs (2 atoms): 287 to 414 s each on 16 vCPUs (AMD EPYC).", "r²SCAN single point of a bulk crystal, in VASP (2 atoms): 93 s on 16 vCPUs (AMD EPYC).", "PBEsol bands of a film, in VASP, 2 runs (2 atoms): 190 to 222 s each on 16 vCPUs (AMD EPYC, Intel Xeon).", "PBEsol single point of a film, in VASP, 2 runs (2 atoms): 56 to 70 s each on 16 vCPUs (AMD EPYC, Intel Xeon).", "PBEsol single point of a bulk crystal, in VASP (2 atoms): 36 s on 16 vCPUs (AMD EPYC).", "RPBE bands of a film, in VASP, 2 runs (2 atoms): 156 to 190 s each on 16 vCPUs (AMD EPYC).", "RPBE single point of a film, in VASP, 2 runs (2 atoms): 66 to 67 s each on 16 vCPUs (Intel Xeon).", "RPBE single point of a bulk crystal, in VASP (2 atoms): 34 s on 16 vCPUs (Intel Xeon).", "PBEsol bands with spin–orbit coupling of a film, in VASP (2 atoms): 374 s on 16 vCPUs (Intel Xeon).", "r²SCAN relaxation and then bands of a film, in VASP (2 atoms): 399 s on 16 vCPUs (AMD EPYC)."]}